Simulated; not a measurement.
{"formula": "Ba4Hf3S10", "space_group": "I4/mmm", "property": "point defect", "of": {"defect": "S vacancy", "site": ["S", "4c", 0, 0.5, 0]}, "method": {"name": "r²SCAN+rVV10 supercell at one k-point, searched from several starting structures in PBEsol, corrected for its size, and set against HSE06's band edges", "program": "VASP 6.6.1, with our DFT code for the band edges and the permittivity, and pydefect 0.10.1 for the correction", "known_error": "Seven anion vacancies' levels were 0.6 eV from measured ones on average; formation energies were 0.5 eV off for Schottky and Frenkel pairs, nearly all in halides, and a like calculation of neutral oxygen vacancies was 0.8 eV off."}, "caution": "Some of these results are doubtful; see the notes after them.", "values": {"stable_charges": null, "transition_levels": null, "formation_energy_with_fermi_level_at_valence_band_top_eV": null, "formation_energy_with_fermi_level_in_mid_gap_eV": null}, "structure": {"cell": {"a": 4.962, "c": 35.46}, "sites": [["Ba", "4e", 0, 0, 0.2999], ["Ba", "4e", 0, 0, 0.4322], ["Hf", "2a", 0, 0, 0], ["Hf", "4e", 0, 0, 0.1425], ["S", "4c", 0, 0.5, 0], ["S", "4e", 0, 0, 0.0703], ["S", "4e", 0, 0, 0.2125], ["S", "8g", 0, 0.5, 0.1389]], "relaxed_in": "r²SCAN+rVV10", "starting_structure": "a calculated one from the Materials Project"}, "ground_state": {"method": "r²SCAN+rVV10", "program": "our DFT code", "energy_above_hull_meV_per_atom": 10, "magnetic_order": "none"}, "notes_on_the_results": {"notes": ["Charges from +2 to 0 were calculated, in a supercell of 68 atoms whose images lie 9.9 Å apart. There, at one mean-value k-point, away from Γ, VASP relaxed eight defect structures with PBEsol, and then, with r²SCAN+rVV10, the best at each charge that the defect held. A relaxation stops, often at its first step in the second functional, once it is predicted to gain under 4 meV more in the first or 8 meV in the second, and that gain is counted. One that runs out of steps may have up to 50 meV left. The size correction (after Kumagai and Oba) uses a static permittivity of 25 to 54 by axis. Of two sites it is on the one that is lowest at a charge of +2, by 0.37 eV in PBEsol. Its other charges were started only there, and on another site its levels may differ. Of the four sites that S has, only three were calculated.", "The band edges are HSE06's, by our DFT code, 1.4 eV apart. Aligned by the mean electrostatic potential, HSE06's valence-band top lies 0.35 eV below r²SCAN+rVV10's, and its conduction-band bottom 0.15 eV above r²SCAN+rVV10's, whose gap is 0.95 eV with the supercell's settings. These values leave out spin–orbit coupling, which narrows the ground state's gap by 0.02 eV. Unless it is said below, a deep level stays put while those edges move, so its depth changes by that edge's shift.", "The defect's levels aren't settled, since the perfect crystal itself gains by the distortion that the defect sets off.", "What follows is what came out all the same, and none of it is settled. Started from the distortion around one of the defect's states, the perfect supercell falls by 0.37 eV in PBEsol, and each state's energy may hold a gain of that kind. As the Fermi level rises through the gap, the defect's charge goes from +2 to +1, then 0. (+2/+1) is shallow: no deeper state of its electron was found, and a hydrogen-like model with a calculated band mass of 0.29 free-electron masses binds it by under 0.01 eV. (+1/0) is shallow: no deeper state of its electron was found, and a hydrogen-like model with a calculated band mass of 0.29 free-electron masses binds it by under 0.01 eV.", "At a charge of +2, its 2 nearest Hf (at first 2.48 Å away) move about 0.2 Å outwards.", "Formation energy, not settled: −1.19 eV with the Fermi level in mid-gap (−2.64 eV at the valence-band top and 0.24 eV at the conduction-band bottom), under the conditions of growth that favour the defect most, with a chemical potential, counted from the element at 0 K, of −2.33 eV for S, in equilibrium with solid Ba₄HfS₆ (structure by analogy), solid BaHfS₃ from the Materials Project and solid HfS from the Materials Project. Under the conditions that favour it least, it costs 2.19 eV more. Where the energy is below zero, the defect would form until it had moved the Fermi level. These energies put the crystal 10 meV per atom above its competing phases of other formulas, which is within the functional's error, so it is taken as level with them, which narrows the chemical potentials' range or fixes them.", "It didn't settle on every site, so a lower one may have been missed. No run was made at a negative charge, since the search stops where PBEsol shows no level of the defect's own for more electrons, so such a state isn't ruled out.", "The remaining notes are on the crystal's structure and ground state.", "At its size, the gap in r²SCAN+rVV10 is typically 20 to 40% too narrow, by our tests, and can be under half the real one."]}, "run_times": {"this_property": ["Our DFT code, r²SCAN single point, 2 runs (17 atoms): 6 s (25 k-points) and 17 s (128 k-points) on 4 vCPUs (Intel Xeon 6975P-C).", "Our DFT code, r²SCAN single point with band energies, 2 runs (17 atoms, 49 k-points): 16 s (bands at 4 k-points) and 47 s (bands at 44 k-points) on 4 vCPUs.", "Our DFT code, r²SCAN single point with band energies (17 atoms, 49 k-points, bands at 7 k-points): 5 s on 16 vCPUs (AMD EPYC).", "Our DFT code, HSE06 single point with band energies, 2 runs (17 atoms, 49 k-points, bands at 1 k-point): 3.4 to 3.9 min each on 16 vCPUs (AMD EPYC).", "Our DFT code, r²SCAN DFPT Γ-point phonons, permittivity and Born charges with their ground state (17 atoms, 49 k-points, 200-point k-mesh for the density and further k-points of its own for the field's response): 2.7 min on 16 vCPUs (AMD EPYC).", "pydefect, finite-size charge corrections, 6 runs: 2 to 3 s each on 4 vCPUs (AMD EPYC), summing to 17 s.", "Its runs, timed or not, include those on the perfect crystal, and any on an element, but not those behind its hull of competing phases."]}}